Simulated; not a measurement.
{"formula": "BiSbTe3", "space_group": "P2/m", "property": "a dopant's or impurity's charge states, levels and formation energy", "of": {"defect": "H on Te's site", "site": ["Te", "2n", 0.2771, 0.5, 0.3604]}, "series": ["Guests on Te's site in BiSbTe3 (P2/m)", "H on Te's site in different crystals"], "results": {"r²SCAN+rVV10": {"method": {"name": "r²SCAN+rVV10 supercell at one k-point, searched from several starting structures in PBEsol, corrected for its size, and set against HSE06's band edges, with the energies of the states that are stable or nearly so from a larger supercell of 100 atoms at four k-points", "program": "VASP 6.6.1 for the supercells and the alignment of the band edges, and our DFT code for the host's permittivities, gap in HSE06 and competing phases, with our own scripts for the search, the relaxations and the size correction", "known_error": "As it's run here, 16 levels of single donors were 0.12 eV from measured ones on average, or 39% of their mean depth. It gave no value for 4 more, which may be the harder ones. For impurities of all sorts it missed our pass mark in Ge, since it lacked over a fifth of the levels and it often mistook the change from one guest to another: 29 levels were 24% of the gap off on average, and mostly too high. The tests of the method as it's run here weren't blind: the calculation, and our rules for which values count, were refined after results on those cases had been seen, though nothing was fitted to them. With earlier builds and no larger supercell, a blind test missed our pass mark on 20 donors, whose depths were 0.15 eV from measured ones on average (75% of the mean depth). Formation energies were checked only for 8 interstitial 3d metals in Si, and were 0.43 eV (16%) from measured ones on average, and mostly too low.", "formation_energies": "They are VASP's, all lowered by 0.03 eV, which is our DFT code's difference from it on single points at a charge of +1, each with its own elements. That is because VASP's PAW files here are lighter."}, "values": {"host_band_gap_in_HSE06_eV": 0.6, "stable_charges": [1, -1], "further_charges_may_be_stable": true, "transition_levels": [{"charges": "+1/-1", "below_conduction_band_eV": 0.21}], "formation_energy_with_fermi_level_at_valence_band_top_eV": {"+1": 1.89, "-1": 2.68}, "formation_energy_with_fermi_level_in_mid_gap_eV": 2.19, "growth_for_these_energies": {"favours_the_defect": "most", "chemical_potentials_from_elements_at_0_K_eV": {"H": -0.71, "Te": -0.22}, "in_equilibrium_with": ["H₂ gas at 1000 K and 1 bar", "elemental Sb", "solid Sb₂Te₃ from the Materials Project"]}}, "bader_charges": {"method": "Bader's partition of r²SCAN+rVV10's density in our DFT code, on VASP's structures and spins, in units of e. They are usually much smaller than formal charges.", "by_the_cell's_charge": {"+1": {"guest": -0.35, "atom_that_it_replaces": -0.41, "nearest_neighbours": [{"element": "Sb", "count": 1, "mean_charge": 0.75, "in_the_perfect_crystal": 0.6}]}, "−1": {"guest": -0.33, "atom_that_it_replaces": -0.41, "nearest_neighbours": [{"element": "Sb", "count": 1, "mean_charge": 0.69, "in_the_perfect_crystal": 0.6}]}}}, "second_code": {"method": "Our DFT code repeated the stable states in r²SCAN+rVV10 as single points on VASP's structures and spins, with its own PAW files and its own energies of the elements. It then searched each for a lower electronic state, with the spin free and the atoms held. The structures, the band edges, any change in a larger supercell and any hydrogen-like estimate are taken from the first calculation, so those aren't checked.", "formation_energy_from_the_elements_in_mid_gap": {"VASP_eV": 1.73, "dft_eV": 1.7, "difference_as_percent": -1.5}, "search_by_charge": {"+1": "It found no state more than 0.05 eV lower.", "−1": "It found no state more than 0.05 eV lower."}}}, "HSE06": {"method": {"name": "HSE06 supercell at one k-point, with the atoms relaxed from where r²SCAN+rVV10 left them after a search in PBEsol, and corrected for its size, with r²SCAN+rVV10's changes of energy in a larger supercell of 100 atoms at four k-points", "program": "Our DFT code, after the semilocal runs in VASP 6.6.1, with our own scripts for the search, the relaxations and the size correction", "known_error": "As it's run here, 19 levels of single donors were 0.10 eV from measured ones on average, or 32% of their mean depth. It gave no value for 1 more, which may be the harder ones. For impurities of all sorts it missed our pass mark in Ge, since it lacked over a fifth of the levels and it often mistook the change from one guest to another: 30 levels were 24% of the gap off on average, and mostly too high. The tests of the method as it's run here weren't blind: the calculation, and our rules for which values count, were refined after results on those cases had been seen, though nothing was fitted to them. With an earlier build of VASP, no larger supercell and the atoms held, a blind test missed our pass mark on 20 donors, whose depths were 0.13 eV from measured ones on average (59% of the mean depth)."}, "values": {"host_band_gap_eV": 0.63, "stable_charges": null, "transition_levels": [{"charges": "+1/-1", "above_valence_band_eV": null, "below_conduction_band_eV": null}]}}, "DD-RSH-CAM": {"method": {"name": "DD-RSH-CAM supercell at one k-point, with the atoms relaxed from where r²SCAN+rVV10 left them after a search in PBEsol, and corrected for its size, with r²SCAN+rVV10's changes of energy in a larger supercell of 100 atoms at four k-points", "program": "Our DFT code, after the semilocal runs in VASP 6.6.1, with our own scripts for the search, the relaxations and the size correction", "known_error": "As it's run here, 20 levels of single donors were 0.15 eV from measured ones on average, or 50% of their mean depth, and mostly too deep. For impurities of all sorts it missed our pass mark in Ge, since it lacked over a fifth of the levels and it often mistook the change from one guest to another: 30 levels were 23% of the gap off on average, and mostly too high. The tests of the method as it's run here weren't blind: the calculation, and our rules for which values count, were refined after results on those cases had been seen, though nothing was fitted to them. With an earlier build of VASP, no larger supercell and the atoms held, a blind test missed our pass mark on 17 donors, whose depths were 0.19 eV from measured ones on average (79% of the mean depth)."}, "values": {"host_band_gap_eV": 0.47, "stable_charges": null, "transition_levels": [{"charges": "+1/-1", "above_valence_band_eV": null, "below_conduction_band_eV": null}]}}}, "formation_energy_from_the_elements_in_mid_gap": {"about": "The guest comes from its element at 0 K, and any atom that it replaces returns to its own, so no compound limits their chemical potentials. The Fermi level is in the middle of HSE06's gap, and each method has its own lowest charge there. The elements have r²SCAN's structures and magnetic orders in each method, but for weak moments and moves worth under 0.05 eV, and any change that r²SCAN found in a larger supercell is added in each. Unless it's noted otherwise, the r²SCAN and rev-vdW-DF2 values are VASP's, shifted by our DFT code's difference from it on single points in r²SCAN. The HSE06 value comes from the same code and supercells as its levels, with no dispersion forces. The rev-vdW-DF2 value comes from single points in VASP on r²SCAN's structures and spins, at each charge within 0.5 eV of the lowest in r²SCAN. HSE06's and rev-vdW-DF2's formation energies haven't been checked against measurements.", "r²SCAN+rVV10": {"program": "VASP, shifted towards our DFT code", "charge": 1, "energy_eV": 1.7}, "HSE06": {"no_value": "It isn't settled in this method."}, "rev-vdW-DF2": {"program": "VASP, shifted towards our DFT code", "charge": 1, "energy_eV": 1.68}, "agreement": {"on_the_sign": "they agree", "spread_eV": 0.02, "spread_as_percent_of_the_mean_size": 1}}, "explaining_quantities": {"about": "These are for the first supercell, and the charges that came out stable, except those whose energy is only an estimate. Each functional relaxes from the last one's structure, and stops once it's predicted to gain under 8 meV more (16 in r²SCAN, after its first step), so distances may be a few hundredths of an Å off its own minimum, or still the last one's. One k-point can split bonds that should be equal, by as much as 6% for a soft centre in a narrow gap, and so a splitting of that size doesn't show a real distortion. A guest's move off its site may be false too. Orbitals are Kohn–Sham ones at the supercell's one k-point, which misses the band edges, and count from that functional's own valence-band top with no correction for the cell's charge, so they aren't transition levels. The nearest atoms needn't all be bonded.", "host_band_edges_on_r²SCAN+rVV10's_structure_with_the_mean_potentials_aligned": {"r²SCAN+rVV10": {"valence_band_top_eV": 0.0, "conduction_band_bottom_eV": 0.44}, "HSE06": {"valence_band_top_eV": -0.16, "conduction_band_bottom_eV": 0.44}}, "host_static_permittivity_in_r²SCAN_principal_values": [27.1, 157.0, 159.9], "r²SCAN+rVV10": {"moments_and_shares": "within VASP's atomic spheres", "nearest_atoms_of_the_replaced_atom_Å": {"Sb": [3.02], "Bi": [3.05, 3.06]}, "by_charge": {"+1": {"nearest_atoms_Å": {"Sb": [1.8], "Bi": [3.33, 3.45]}, "guest_off_its_site_Å": 1.2, "largest_move_of_a_host_atom_Å": 0.21, "the_cell's_moment_μB": 0, "highest_filled_orbital": {"eV": -0.21, "percent_on_the_guest": 0}, "lowest_empty_orbital": {"eV": 0.62, "percent_on_the_guest": 0}}, "-1": {"nearest_atoms_Å": {"Sb": [1.77], "Bi": [3.34], "Te": [3.34]}, "guest_off_its_site_Å": 1.28, "largest_move_of_a_host_atom_Å": 0.42, "the_cell's_moment_μB": 0, "highest_filled_orbital": {"eV": -0.1, "percent_on_the_guest": 1}, "lowest_empty_orbital": {"eV": 0.68, "percent_on_the_guest": 0}}}}, "HSE06": {"moments_and_shares": "Hirshfeld's and Voronoi's, in our DFT code", "nearest_atoms_of_the_replaced_atom_Å": {"Sb": [2.99], "Bi": [3.04, 3.06]}, "by_charge": {"+1": {"is_settled": false, "nearest_atoms_Å": {"Sb": [1.75], "Bi": [3.42], "Te": [3.48]}, "guest_off_its_site_Å": 1.22, "largest_move_of_a_host_atom_Å": 0.24, "the_cell's_moment_μB": 0, "highest_filled_orbital": {"eV": -0.2, "percent_on_the_guest": 1}, "lowest_empty_orbital": {"eV": 0.95, "percent_on_the_guest": 1}}, "-1": {"is_settled": false, "nearest_atoms_Å": {"Sb": [1.73], "Te": [3.31, 3.34]}, "guest_off_its_site_Å": 1.29, "largest_move_of_a_host_atom_Å": 0.46, "the_cell's_moment_μB": 0, "highest_filled_orbital": {"eV": -0.1, "percent_on_the_guest": 3}, "lowest_empty_orbital": {"eV": 0.96, "percent_on_the_guest": 1}}}}, "DD-RSH-CAM": {"moments_and_shares": "Hirshfeld's and Voronoi's, in our DFT code", "nearest_atoms_of_the_replaced_atom_Å": {"Sb": [3.01], "Bi": [3.05, 3.06]}, "by_charge": {"+1": {"is_settled": false, "nearest_atoms_Å": {"Sb": [1.76], "Bi": [3.39, 3.48]}, "guest_off_its_site_Å": 1.23, "largest_move_of_a_host_atom_Å": 0.24, "the_cell's_moment_μB": 0, "highest_filled_orbital": {"eV": -0.22, "percent_on_the_guest": 1}, "lowest_empty_orbital": {"eV": 0.75, "percent_on_the_guest": 2}}, "-1": {"is_settled": false, "nearest_atoms_Å": {"Sb": [1.75], "Te": [3.34], "Bi": [3.36]}, "guest_off_its_site_Å": 1.28, "largest_move_of_a_host_atom_Å": 0.42, "the_cell's_moment_μB": 0, "highest_filled_orbital": {"eV": -0.1, "percent_on_the_guest": 3}, "lowest_empty_orbital": {"eV": 0.77, "percent_on_the_guest": 1}}}}}, "structure": {"host": {"relaxed_in": "r²SCAN+rVV10", "relaxed_by": "our DFT code", "cell": {"a": 7.526, "b": 4.339, "c": 10.692, "beta": 103.61}, "sites": [["Bi", "2m", 0.3967, 0, 0.1951], ["Sb", "2n", 0.1013, 0.5, 0.8084], ["Te", "1a", 0, 0, 0], ["Te", "1e", 0.5, 0.5, 0], ["Te", "2m", 0.2064, 0, 0.646], ["Te", "2n", 0.2771, 0.5, 0.3604]], "starting_structure": "an ordered model of a disordered alloy, made by putting other elements into a structure from the Materials Project or the Crystallography Open Database and relaxing it with the learned potential PET-OMat"}, "defect_in_r²SCAN+rVV10": {"supercell_vectors_Å": [[-7.526, 8.678, 0.004], [5.016, 4.339, 10.388], [2.51, 8.678, -10.393]], "the_16_nearest_atoms_from_the_guest_by_charge_Å": {"+1": [["Sb", -1.54, 0.07, -0.93], ["Bi", 2.24, -2.23, -1.07], ["Bi", 2.27, 2.37, -1.04], ["Te", -2.72, -2.11, 0.74], ["Te", -2.74, 2.22, 0.77], ["Te", -0.35, -2.12, -2.94], ["Te", -0.36, 2.24, -3.0], ["Te", -0.42, -2.07, 3.75], ["Te", -0.41, 2.21, 3.73], ["Te", 0.9, -4.28, 0.8], ["Te", 3.42, 0.06, -2.98], ["Te", 0.91, 4.4, 0.82], ["Sb", -1.55, -4.27, -0.92], ["Sb", -1.51, 4.41, -0.91], ["Sb", 0.91, 0.07, -4.9], ["Te", 3.45, 0.06, 3.68]], "-1": [["Sb", -1.36, 0.04, -1.13], ["Bi", 2.57, -1.72, -1.27], ["Te", -2.5, -2.19, 0.39], ["Te", -2.49, 2.25, 0.41], ["Bi", 2.55, 1.85, -1.28], ["Te", 0.04, -2.11, -3.32], ["Te", -0.09, -2.1, 3.33], ["Te", -0.03, 2.16, 3.3], ["Te", 0.02, 2.16, -3.38], ["Te", 1.23, -4.14, 0.37], ["Te", 1.24, 4.2, 0.39], ["Sb", -1.21, -4.27, -1.34], ["Sb", -1.21, 4.35, -1.38], ["Te", -3.71, 0.01, 3.24], ["Te", 3.82, 0.03, 3.36], ["Sb", -1.22, 0.01, 5.0]]}}}, "notes": {"on all the methods": ["Charges from +1 to −1 were calculated, in a supercell of 50 atoms whose images lie 11.5 Å apart. There, at one mean-value k-point, away from Γ, VASP relaxed 67 defect structures with PBEsol, and then, with r²SCAN+rVV10, the best at each charge that the defect held. A relaxation stops, often at its first step in the second functional, once it is predicted to gain under 4 meV more in the first or 8 meV in the second (16 after its first step), and that gain is counted. One that runs out of steps may have up to 50 meV left. The size correction (after Kumagai and Oba) uses a static permittivity of 27 to 160 by axis. Across a direct gap of only 0.47 eV that permittivity may be too large, and so the correction too small. It may also be unconverged. Of the structures in PBEsol, 24 began from random distortions on the reported site, at charges of +1 and −1, and two of these came to no usable end. Where PBEsol left other forms near the best there, the lowest few were relaxed in r²SCAN+rVV10 too. That stage, with its finds carried to nearby charges, lowered the first supercell's own state by 0.16 eV at +1 and 0.12 eV at −1. Since the first supercell's size can decide between close structures, one more of them, at a charge of −1, was relaxed in r²SCAN+rVV10 in a larger one too. No clearly lower state came of that. Each of three sites of Te had its own search through the charges. The numbers here are for the site Te4, on which the defect costs least in r²SCAN+rVV10, to within 0.05 eV, at a charge of −1. Of the four sites that Te has, only three were calculated.", "No sure result came of the search for a distortion that traps an electron at a charge of +1, so a lower state at a charge of 0 may have been missed.", "The levels on the other sites are only for information, and are from r²SCAN+rVV10's energies in the first supercell, counted from HSE06's valence-band top. On Te1 it costs 0.19 eV more in mid-gap, and has (+1/−1) at 0.38 eV. On Te2 it costs 0.27 eV more in mid-gap, and has (+1/−1) at 0.40 eV.", "Only the nearest neighbours are listed, so longer bonds may be left out.", "An element's sites are numbered in the order in which the structure lists them.", "Every value leaves out spin–orbit coupling, which in r²SCAN+rVV10 narrows the host's gap by 0.35 eV (78%).", "The host was relaxed with its symmetry kept. On a coarser k-mesh that both codes took, VASP's gap with the supercell's PAW files differs from our DFT code's in HSE06 by −0.069 eV (−11.4%), and in DD-RSH-CAM by −0.055 eV (−11.9%). The conduction-band bottom is set by our DFT code's gap, so depths below it from VASP's cells would change by as much against VASP's own.", "DD-RSH-CAM's share of exact exchange comes from the electronic permittivity in r²SCAN, and wasn't made self-consistent. Fitted to the screening in the random-phase approximation on r²SCAN's bands, its inverse range is 1.17 Å⁻¹.", "Spin–orbit coupling closes the host's gap in r²SCAN, or nearly does, and may invert its bands, so that gap's change may understate how far the edges move.", "The search can still miss a lower structure. In 91 settled defects of a random sample, twelve further random starting structures at each charge that they held lowered the least energy at some Fermi level by over 0.1 eV in 11, in r²SCAN's first supercell. The median of those falls was 0.4 eV (17% of the gap), and the largest 1.9 eV. Counting unstable charges too, 27 of 424 states fell by over 0.1 eV. This record's values include no such further random structures.", "At a charge of +1 and −1, the stage with random starts replaced the search's earlier state, for a gain of under 0.5 eV. That earlier state may not have gone on to any larger supercell or hybrid, where it could be the lower. ", "To scale any error here, 0.1 eV is 17% of this crystal's gap in HSE06. The tests and other runs of ours that the methods' notes cite mostly used earlier builds of the programs."], "on r²SCAN+rVV10": ["Aligned by the mean electrostatic potential, HSE06's valence-band top lies 0.16 eV below r²SCAN+rVV10's, and its conduction-band bottom 0.01 eV above r²SCAN+rVV10's, whose gap is 0.44 eV with the supercell's settings. Unless it is said below, a deep level stays put while those edges move, so its depth changes by that edge's shift.", "With r²SCAN+rVV10, VASP also relaxed the states that are stable or nearly so in a larger supercell, of 100 atoms whose images lie 15.1 Å apart, and corrected them likewise. That changed their energies by +0.07 eV at +1 and +0.01 eV at −1. In that cell they and the perfect crystal were last relaxed with four k-points in place of one, which by itself changed their energies by up to 0.02 eV. The results include those changes, while the structures are the first cell's. Any other charge takes the change of the nearest one that was repeated. Counting from the valence-band top, the first cell alone gave (+1/−1) unsettled at 0.43 eV.", "The level (+1/−1) is where those two charges cross, but the charge 0 may be stable between them, since no sure result came of the search for a distortion that traps its electron. The charge of −1 may not be stable at all, since the state at a charge of 0 may lie lower.", "At a charge of +1, it has 1 Sb at 1.80 Å, where Te had 1 Sb at 2.99 Å and 2 Bi at 3.06 Å (of which 2 Bi are now 3.33 to 3.45 Å away), and lies 1.2 Å off the site. At a charge of −1, it has 1 Sb at 1.77 Å, where Te had 1 Sb at 2.99 Å and 2 Bi at 3.06 Å (of which 2 Bi are now 3.34 to 3.40 Å away), and lies 1.3 Å off the site.", "These energies put the crystal 2 meV per atom above its competing phases of other formulas, which is within the functional's error, so it is taken as level with them, which narrows the chemical potentials' range or fixes them.", "These further numbers aren't settled. With a calculated band mass of 0.17 free-electron masses, a hydrogen-like model would bind the electron at a charge of 0 by under 0.01 eV.", "H₂ is taken as no richer than at 1000 K and 1 bar, and all else is at 0 K.", "The chemical potentials rest on energies at 0 K in r²SCAN+rVV10, by our DFT code, of the elements, the host and any competing phases, each relaxed within its symmetry and searched for lower magnetic states in small cells. Those phases were picked from lists of known and predicted crystals by earlier calculations and learned potentials' estimates, so one may have been missed. Unmeasured cells that seem to be only the host with a little of the guest weren't counted."], "on HSE06": ["Our DFT code then relaxed the perfect cell and two of the defect's structures in HSE06, on the same lattice but without dispersion forces. The perfect cell's atoms moved by up to 0.05 Å, which gained 0.05 eV, and the defect's structures were given the same moves beforehand. The valence-band top and the gap of 0.63 eV are HSE06's by our DFT code for the crystal's own cell, whose atoms were relaxed likewise, but on a k-mesh and with its symmetry kept. That widened the gap by 0.03 eV.", "At each structure's end our DFT code searched for a lower electronic state, with the net spin free. The atoms were held in that search, so it can miss a state that is lower only once they have moved. For the states that count it found none more than 0.03 eV lower.", "With r²SCAN+rVV10, VASP also relaxed the states that are stable or nearly so in a larger supercell, of 100 atoms whose images lie 15.1 Å apart, and corrected them likewise. That changed their energies by +0.07 eV at +1 and +0.01 eV at −1. In that cell they and the perfect crystal were last relaxed with four k-points in place of one, which by itself changed their energies by up to 0.02 eV. HSE06 wasn't run in that cell, and its energies at those charges are given the same changes. Any other charge takes the change of the nearest one that was repeated.", "As the Fermi level rises through the gap, the defect's charge seems to go from +1 to −1. (+1/−1) isn't settled: at a charge of 0, no sure result came of the search for a distortion that traps its electron. Whatever that state's energy, the charges +1 and −1 cross 0.48 eV above the valence-band top and 0.16 eV below the conduction-band bottom, so the donor level is at least that deep. The charge of −1 may not be stable at all, since the state at a charge of 0 may lie lower.", "Counting from the valence-band top, the study from r²SCAN+rVV10's energies, in HSE06's gap of 0.60 eV on r²SCAN's structure, has (+1/−1) unsettled at 0.40 eV.", "At a charge of +1, it has 1 Sb at 1.75 Å, where Te had 1 Sb at 2.96 Å and 2 Bi at 3.06 Å (of which 2 Bi are now 3.42 to 3.50 Å away), and lies 1.2 Å off the site. At a charge of −1, it has 1 Sb at 1.73 Å, where Te had 1 Sb at 2.96 Å and 2 Bi at 3.06 Å (of which 2 Bi are now 3.38 to 3.42 Å away), and lies 1.3 Å off the site.", "The defect's own relaxation in HSE06 gained 0.02 eV at +1 and 0.04 eV at −1."], "on DD-RSH-CAM": ["Our DFT code then relaxed the perfect cell and two of the defect's structures in DD-RSH-CAM, on the same lattice but without dispersion forces. The perfect cell's atoms moved by up to 0.02 Å, which gained 0.00 eV, and the defect's structures were given the same moves beforehand. The valence-band top and the gap of 0.47 eV are DD-RSH-CAM's by our DFT code for the crystal's own cell, whose atoms were relaxed likewise, but on a k-mesh and with its symmetry kept. That widened the gap by 0.01 eV. DD-RSH-CAM's share of exact exchange falls from 100% at short range to 3% at long range, which is the inverse of the crystal's electronic permittivity, and is half way between at 0.4 Å.", "At each structure's end our DFT code searched for a lower electronic state, with the net spin free. The atoms were held in that search, so it can miss a state that is lower only once they have moved. For the states that count it found none more than 0.03 eV lower.", "With r²SCAN+rVV10, VASP also relaxed the states that are stable or nearly so in a larger supercell, of 100 atoms whose images lie 15.1 Å apart, and corrected them likewise. That changed their energies by +0.07 eV at +1 and +0.01 eV at −1. In that cell they and the perfect crystal were last relaxed with four k-points in place of one, which by itself changed their energies by up to 0.02 eV. DD-RSH-CAM wasn't run in that cell, and its energies at those charges are given the same changes. Any other charge takes the change of the nearest one that was repeated.", "As the Fermi level rises through the gap, the defect's charge seems to go from +1 to −1. (+1/−1) isn't settled: at a charge of 0, no sure result came of the search for a distortion that traps its electron. Whatever that state's energy, the charges +1 and −1 cross 0.34 eV above the valence-band top and 0.13 eV below the conduction-band bottom, so the donor level is at least that deep. The charge of −1 may not be stable at all, since the state at a charge of 0 may lie lower.", "Counting from the valence-band top, the study from r²SCAN+rVV10's energies, in HSE06's gap of 0.6 eV, has (+1/−1) unsettled at 0.40 eV.", "At a charge of +1, it has 1 Sb at 1.76 Å, where Te had 1 Sb at 2.98 Å and 2 Bi at 3.06 Å (of which 2 Bi are now 3.39 to 3.48 Å away), and lies 1.2 Å off the site. At a charge of −1, it has 1 Sb at 1.75 Å, where Te had 1 Sb at 2.98 Å and 2 Bi at 3.06 Å (of which 2 Bi are now 3.36 to 3.42 Å away), and lies 1.3 Å off the site.", "The defect's own relaxation in DD-RSH-CAM gained 0.01 eV at +1 and 0.01 eV at −1."]}, "run_times": ["HSE06 single point, with a search for lower states, in our DFT code (50 atoms): 1,222 s on 8 vCPUs (Intel Xeon).", "HSE06 relaxation, with a search for lower states, in our DFT code, 3 runs (50 atoms): 755 to 1,978 s each on 8 vCPUs (Intel Xeon).", "HSE06 band edges of the host in our DFT code, 2 runs (10 atoms): 19 to 22 s each on 16 vCPUs (AMD EPYC).", "HSE06 relaxation of the host's own cell in our DFT code (10 atoms): 47 s on 8 vCPUs (AMD EPYC).", "DD-RSH-CAM single point, with a search for lower states, in our DFT code (50 atoms): 636 s on 8 vCPUs (AMD EPYC).", "DD-RSH-CAM relaxation, with a search for lower states, in our DFT code, 3 runs (50 atoms): 1,122 to 2,344 s each on 8 vCPUs (Intel Xeon).", "DD-RSH-CAM band edges of the host in our DFT code, 2 runs (10 atoms): 22 to 25 s each on 16 vCPUs (AMD EPYC).", "DD-RSH-CAM relaxation of the host's own cell in our DFT code (10 atoms): 58 s on 8 vCPUs (AMD EPYC).", "HSE06 single point of a reference in our DFT code, 2 runs (2 to 3 atoms): 5 to 46 s each on 8 vCPUs (AMD EPYC).", "r²SCAN+rVV10 single point, with a search for lower states, in our DFT code, 3 runs (50 atoms): 89 to 186 s each on 8 vCPUs (AMD EPYC, Intel Xeon).", "r²SCAN+rVV10 single point of a reference in our DFT code, 2 runs (2 to 3 atoms): 4 to 7 s each on 8 vCPUs (AMD EPYC)."]}